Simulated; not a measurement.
{"formula": "ScTiNi2H6", "space_group": "Amm2", "property": "relaxed structure and formation energy", "method": {"name": "r²SCAN", "program": "dft", "known_error": "On compounds other than oxides and halides in our tests, it missed measured formation enthalpies by 0.06 eV per atom and volumes by 1.6% on average. Its competing phases and elements may have used any of our builds. Put on one zero, their energies agreed within 0.13 meV per atom in nine of ten, but about one magnetic run in fifty ended in another state."}, "notes": ["A learned potential took the relaxation's first steps, and DFT finished it. No distortion of lower symmetry was looked for, except any that an order of spins or orbitals brings, so the crystal may be unstable against one.", "The hull is built from a list of measured and predicted phases of these elements, in the same method. Most of those were relaxed by a learned potential and then loosely by DFT, which in a few left the potential's cell as it was.", "In our tests the cohesive energies of 22 transition metals missed by 0.4 eV per atom on average, and a compound carries its elements' errors in proportion.", "The states at the Fermi level are averaged over about 0.1 eV.", "The formation energy leaves out zero-point energy, which matters with so much hydrogen.", "A label such as Ni1 counts that element's sites, in the structure's order.", "Our list of phases has no other structure of this formula, so none was compared."], "values": {"formation_energy_eV_per_atom": -0.435, "energy_above_hull_meV_per_atom": 12, "cohesive_energy_eV_per_atom": 3.64, "band_gap_eV": 0.0, "states_at_fermi_level_per_eV_per_atom": 0.31, "unenhanced_sommerfeld_coefficient_mJ_per_K2_per_mol_of_atoms": 0.73, "density_g_per_cm3": 4.95, "volume_Å3_per_atom": 7.25, "magnetic_order": "none", "dimensions_of_bonding": 3, "is_polar": true, "nearest_neighbours_Å": {"Ni–H": 1.6, "Ti–H": 1.97, "Sc–H": 2.08}, "neighbours": {"Sc": "9 H at 2.08 to 2.29 Å, 7 Ni (2 at 2.76, 4 at 2.80 and 1 at 2.92 Å), 2 Sc at 3.33 Å and 6 Ti (4 at 3.50 and 2 at 3.59 Å)", "Ti": "9 H (6 at 1.97, 1 at 2.03 and 2 at 2.23 Å), 7 Ni (2 at 2.73, 4 at 2.79 and 1 at 2.96 Å), 2 Ti at 3.33 Å and 6 Sc (4 at 3.50 and 2 at 3.59 Å)", "Ni1": "4 H (2 at 1.60 and 2 at 1.67 Å), 2 Ni at 2.58 Å, 3 Sc (2 at 2.76 and 1 at 2.92 Å) and 4 Ti at 2.79 Å", "Ni2": "4 H (2 at 1.62 and 2 at 1.67 Å), 2 Ni at 2.58 Å, 3 Ti (2 at 2.73 and 1 at 2.96 Å) and 4 Sc at 2.80 Å", "H1": "2 Ni at 1.67 Å (179° apart), 1 Sc at 2.21 Å and 2 Ti at 2.23 Å", "H2": "2 Ni at 1.67 Å (171° apart), 1 Ti at 2.03 Å and 2 Sc at 2.29 Å", "H3": "1 Ni at 1.62 Å, 1 Ti at 1.97 Å and 2 Sc at 2.08 Å", "H4": "1 Ni at 1.60 Å, 2 Ti at 1.97 Å and 1 Sc at 2.16 Å"}, "lowest_mixture_of_other_formulas": [{"formula": "ScNi2H6", "space_group": "Fm-3m", "share_of_atoms": 0.409, "formation_energy_eV_per_atom": -0.336, "structure_is_from": "our own calculations"}, {"formula": "ScNiH3", "space_group": "Cmcm", "share_of_atoms": 0.273, "formation_energy_eV_per_atom": -0.522, "structure_is_from": "Alexandria"}, {"formula": "TiH2", "space_group": "I4/mmm", "share_of_atoms": 0.245, "formation_energy_eV_per_atom": -0.544, "structure_is_from": "the Materials Project"}, {"formula": "TiNi3", "space_group": "P6_3/mmc", "share_of_atoms": 0.073, "formation_energy_eV_per_atom": -0.465, "structure_is_from": "the Materials Project"}], "energy_above_that_mixture_meV_per_atom": 12}, "structure": {"cell": {"a": 4.248, "b": 3.333, "c": 10.249}, "sites": [["Sc", "2a", 0, 0, 0], ["Ti", "2b", 0.5, 0, 0.2819], ["Ni", "2a", 0, 0, 0.7146], ["Ni", "2b", 0.5, 0, 0.5711], ["H", "2a", 0, 0, 0.2154], ["H", "2b", 0.5, 0, 0.0834], ["H", "4c", 0.2635, 0, 0.4468], ["H", "4c", 0.2727, 0, 0.8222]], "relaxed_in": "r²SCAN", "before_relaxation": {"source": "a calculated one, made by putting other elements into a structure from the Materials Project or the Crystallography Open Database and relaxing it with the learned potential PET-OMat", "space_group": "Amm2", "cell": {"a": 4.229, "b": 3.392, "c": 10.215}, "sites": [["Sc", "2a", 0, 0, 0], ["Ti", "2b", 0.5, 0, 0.2829], ["Ni", "2a", 0, 0, 0.7168], ["Ni", "2b", 0.5, 0, 0.572], ["H", "2a", 0, 0, 0.2156], ["H", "2b", 0.5, 0, 0.0838], ["H", "4c", 0.2554, 0, 0.447], ["H", "4c", 0.2774, 0, 0.8252]]}}, "notes_on_the_results": {"notes": ["Through its 9 H, Sc shares edges with 2 Sc, 6 Ti and 5 Ni, and corners with 2 Sc and 2 Ni. Through its 9 H, Ti shares edges with 6 Sc, 2 Ti and 5 Ni, and corners with 2 Ti and 2 Ni. Through its 4 H, Ni1 shares edges with 1 Sc and 4 Ti, and corners with 2 Sc and 2 Ni (Ni–H–Ni 179°). Through its 4 H, Ni2 shares edges with 4 Sc and 1 Ti, and corners with 2 Ti and 2 Ni (Ni–H–Ni 171°).", "The formation energy is relative to hcp Sc (ferromagnetic in r²SCAN, unlike the real metal; the moments lower that metal by about 40 meV per Sc atom), ω-Ti (lower in r²SCAN than its usual form), ferromagnetic fcc Ni and H₂ molecules.", "No lower state came from starting with parallel or opposed spins."]}, "run_times": {"relaxation_and_ground_state": ["The learned potential PET-OMat, first guess at the structure, which DFT may not use (10 atoms): 7 s on 4 vCPUs (AMD EPYC).", "r²SCAN single point, 7 runs (10 atoms): from 9 s (480 k-points, light settings) to 30 s (144 k-points, spin-polarised) on 4 vCPUs (Intel Xeon), summing to 2.2 min.", "r²SCAN single point, 4 runs (20 atoms, 240 k-points, spin-polarised, light settings): 16 to 30 s each on 16 vCPUs (Intel Xeon), summing to 91 s.", "r²SCAN relaxation (10 atoms, 540 k-points, 7 steps): 15 s on 16 vCPUs (Intel Xeon).", "r²SCAN single point with band energies (10 atoms, 576 k-points, bands at 490 k-points): 6 s on 16 vCPUs (AMD EPYC).", "Together these used 39 vCPU-minutes."]}}